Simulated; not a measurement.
{"formula": "MgCO3", "space_group": "P321", "property": "refractive index and optical absorption", "method": {"name": "r²SCAN by independent particles, moved to HSE06's gap, without excitons, local fields, phonons or spin–orbit coupling", "program": "dft", "known_error": "In our tests on 54 crystals with direct gaps over 1.2 eV, it missed the refractive index measured below the gap by 3% on average, while Abbe numbers were about a quarter too high, and absorption near the edge was often only half the measured."}, "notes": ["Local fields, which are strong in a molecule or a molecular ion, would lower the index most along its bonds, and can halve the birefringence, though they hardly changed a carbonate's.", "The onsets share the error of HSE06's gap. In our tests on 19 crystals other than halides to which it gave over 6 eV, HSE06 missed the measured gap, mostly an edge of absorption, by 0.65 eV on average, and was usually too narrow.", "Coordinates of k are in the reciprocal axes of the conventional cell.", "The remaining notes are on the crystal's structure and ground state.", "The gap in r²SCAN is typically 20 to 30% too narrow, by our tests."], "values": {"refractive_index_at_long_wavelengths": 1.64, "electronic_permittivity": 2.67, "refractive_index_at_589_nm": 1.65, "refractive_index_at_589_nm_by_polarisation": {"across c": 1.71, "along c": 1.51}, "birefringence_at_long_wavelengths": 0.188, "birefringence_at_589_nm": 0.197, "abbe_number": 71, "onset_of_direct_absorption_at_1_per_μm_eV": 7.5, "onset_above_band_gap_eV": 0.52, "onset_of_direct_absorption_at_10_per_μm_eV": 7.81, "direct_absorption_at_589_nm_per_μm": 0, "efficiency_of_an_ideal_solar_cell_0.5_μm_thick_by_direct_absorption_percent": 0.0}, "measured": ["Measured on MgCO3 (trigonal): refractive index 1.7 (at 589 nm, higher of two listed values).", "Measured on MgCO3 (magnesite, R-3c): refractive index 1.7 (at 589 nm, in the basal plane, pure).", "Measured on MgCO3 (magnesite, R-3c): refractive index 1.509 (at 589 nm, along c).", "Measured on MgCO3 (R-3c): refractive index 1.509 (at 589 nm, along c).", "Measured on MgCO3 (R-3c): refractive index 1.7 (powder, at 589 nm, in the basal plane, grain immersion in white light).", "Measured on MgCO3 (magnesite, R-3c): size of the birefringence 0.208 (single crystal).", "Measured on MgCO3 (magnesite, R-3c): size of the birefringence 0.202 (single crystal, at 589 nm).", "Measured on MgCO3 (magnesite, R-3c): size of the birefringence 0.191 (at 589 nm)."], "structure": {"cell": {"a": 4.62, "c": 7.644}, "sites": [["Mg", "1a", 0, 0, 0], ["Mg", "2d", "1/3", "2/3", 0.3366], ["C", "1b", 0, 0, 0.5], ["C", "2d", "1/3", "2/3", 0.8262], ["O", "3f", 0.7221, 0, 0.5], ["O", "6g", 0.0566, 0.3875, 0.8266]], "relaxed_in": "r²SCAN", "starting_structure": "a guess, made by putting other elements into another crystal's structure, and relaxing or resizing it with learned potentials"}, "ground_state": {"method": "r²SCAN", "program": "dft", "energy_above_hull_meV_per_atom": 28, "magnetic_order": "none"}, "notes_on_the_results": {"notes": ["Every transition is moved up by 1.21 eV, which makes the least direct gap 7.25 eV, as in HSE06. The band gap in HSE06 is 6.98 eV, and without phonons nothing is absorbed between the two.", "The transition across r²SCAN's least direct gap, at a point near k = (0, 0.02, 0.44), is weak: its Kane energy 2|p|²/m is 0.08 eV, as a mean over polarisations (0.12 across c and 0.00 along c). The first transition at that point whose mean Kane energy is 1 eV or more lies 0.93 eV higher.", "Some polarisation reaches 1 per μm at 7.48 eV, and at 7.77 eV all of them do, a spread of 0.29 eV. By axis, it is first reached at 7.48 eV across c and 7.77 eV along c.", "Up to 14 eV, the mean ε₂, smoothed by 0.1 eV, has peaks of 3.8 at 8.7 eV, 3.4 at 9.7 eV and 1.5 at 10.7 eV.", "The remaining notes are on the crystal's structure and ground state.", "The crystal lies 28 meV per atom above another structure of this formula, a measured one (COD 9000971) in space group R-3c."]}, "run_times": {"this_property": ["HSE06 single point with band energies (15 atoms, 48 k-points, bands at 6 k-points): 21 s on 16 vCPUs (AMD EPYC).", "r²SCAN single point with independent-particle optics (15 atoms, 144 k-points, 86 bands, k·p interpolation between the k-points): 32 s on 4 vCPUs (AMD EPYC).", "r²SCAN single point with independent-particle optics (15 atoms, 144 k-points, 1 k-point for the optics, 27 empty bands): 12 s on 4 vCPUs (AMD EPYC).", "Together these used 8.5 vCPU-minutes."]}}